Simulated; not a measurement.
{"formula": "Hf3CBi2", "space_group": "Immm", "property": "orbital make-up of the electronic states", "method": {"name": "r²SCAN+rVV10, with Löwdin's projections of the states", "program": "our DFT code", "known_error": "In our tests on 61 crystals, our DFT code and VASP agreed within 0.05 eV on a centre and 1 point on a share nine times in ten, but another choice of orbitals often changes a share by 10 to 60% of itself, and typically moves a centre by 0.1 eV, or by 0.3 for an early metal's d and 0.7 for a metal's p."}, "notes": ["Our DFT code projects the states on free atoms' orbitals, made orthogonal by Löwdin's method, and our own script averages over energy, so counts and shares are approximate.", "A shell's centre is the mean energy of the middle 80% of its filled states, over all its element's atoms, and its marks are the means around their 10% and 90% points. Its count includes its share of the bonds, so a formally empty shell has one too.", "Energies are from the Fermi level, and states are counted down to −17 eV. A shell may have gaps between its marks, so its centre is a mean and needn't be a level. Weight in a distant band can pull a mark far out, and the centre too.", "Densities of states are of both spins, and are converged to about 5%, except beside narrow peaks and in dips. Those at the Fermi level are averaged over about 0.1 eV, so beside a steep edge they take in its tail.", "The rest of the states lies in shells that aren't named, such as most elements' outer s, or in no orbital, as between the atoms. Most metals' empty p shells aren't projected on, so their neighbours' counts and shares take in part of that weight.", "These states are calculated without spin–orbit coupling, which would split Bi 6p and Hf 5d."], "structure": {"cell": {"a": 3.311, "b": 4.377, "c": 18.594}, "sites": [["Hf", "2a", 0, 0, 0], ["Hf", "4i", 0, 0, 0.4155], ["C", "2d", 0.5, 0, 0.5], ["Bi", "4i", 0, 0, 0.1706]], "relaxed_in": "r²SCAN+rVV10", "starting_structure": "a calculated one from the Alexandria database"}, "values": {"filled_shells": {"Hf 5d": {"electrons_per_atom": 3.0, "centre_eV": -2.86, "lower_mark_eV": null, "upper_mark_eV": -0.6}, "C 2p": {"electrons_per_atom": 3.3, "centre_eV": -4.24, "lower_mark_eV": -5.8, "upper_mark_eV": -2.5}, "Bi 6s": {"electrons_per_atom": 1.8, "centre_eV": -11.09, "lower_mark_eV": -12.3, "upper_mark_eV": -6.2}, "Bi 6p": {"electrons_per_atom": 3.4, "centre_eV": -2.92, "lower_mark_eV": -5.4, "upper_mark_eV": -1.2}}, "states_at_the_fermi_level_per_eV_per_atom": 0.49, "mean_states_per_eV_per_atom_in_ranges_from_the_fermi_level": {"−1.5 to 0 eV": 0.36, "−0.3 to 0 eV": 0.38, "0 to 0.3 eV": 0.55, "0 to 1.5 eV": 0.68}, "shares_at_the_fermi_level_percent": {"Hf 5d": 70, "Bi 6p": 20, "C 2p": 3, "Bi 6s": 2, "the rest": 5}, "states_at_the_fermi_level_per_eV_per_atom_of_its_element": {"Hf 5d": 0.69, "C 2p": 0.082, "Bi 6s": 0.027, "Bi 6p": 0.29}}, "ground_state": {"method": "r²SCAN+rVV10", "program": "our DFT code", "energy_above_hull_meV_per_atom": 67, "magnetic_order": "none"}, "notes_on_the_results": {"notes": ["Part of Hf 5d lies far down, among the s bands, which pull its lower mark down to −8.2 eV, so that isn't given as a value.", "Within 1.5 eV of the Fermi level the density of states, per eV and atom and averaged over about 0.1 eV, is highest (0.92) at +1.35 eV. Within 1.5 eV of the Fermi level it is lowest (0.22) at −1.40 eV."]}, "run_times": {"this_property": ["Our DFT code, r²SCAN+rVV10 single point with density of states (6 atoms, 11×11×11 k-mesh, 20×20×20 k-mesh for the density of states): 49 s on 16 vCPUs (AMD EPYC)."]}}